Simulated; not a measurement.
{"formula": "Pd2MnGe", "space_group": "Fm-3m", "property": "surface energy and work function", "of": {"face": "(1 1 1)", "termination": "half a plane of Ge, with Pd at 0.89 Å beneath it as cut"}, "method": {"name": "r²SCAN on a slab", "program": "dft", "known_error": "In our r²SCAN tests on four faces of Fe and Ni, work functions were 0.25 to 1.0 eV too low, and Fe's mean surface energy matched measurement; other magnets' are untested."}, "notes": ["The slab was started in the crystal's magnetic order, and no other was tried at the face.", "The surface stress is rough: in our test on one face of a metal, it went from 0.8 to 1.9 N/m with the mesh and the thickness.", "The moments are sizes, for each element's outermost atoms, however deep those lie. Each is within a sphere whose radius is about 0.4 of its atom's shortest bond, so a change in that bond at the face changes the value by that alone.", "The cut leaves half of one plane on each side, and a face that ends in a whole plane can have very different values.", "The cut breaks 24.1 Pd–Ge (2.68 Å), 18.1 Mn–Ge (3.09 Å), 18.1 Pd–Pd (3.09 Å) and 12.1 Pd–Mn (2.68 Å) bonds per nm², for the two new faces together.", "The slab is bare and stoichiometric. A learned potential (PET-OMat) chose its cut and starting positions, from which r²SCAN relaxed it. A reconstruction may have been missed, and no other thickness was tried.", "The remaining notes are on the crystal's structure and ground state.", "r²SCAN can give a metal moments that are too large, or that the real one lacks, and can choose the wrong order."], "values": {"surface_energy_J_per_m2": 1.3, "work_function_eV": 4.84, "tensile_surface_stress_averaged_over_directions_N_per_m": 1.2, "outer_atoms_move_out_from_slab_middle_A": {"Ge": -0.23}, "moment_within_spheres_of_topmost_atoms_μB": {"Mn": 4.11}, "their_moment_within_spheres_in_the_crystal_μB": {"Mn": 4.11}}, "structure": {"cell": {"a": 6.187}, "sites": [["Pd", "8c", 0.25, 0.25, 0.25], ["Mn", "4a", 0, 0, 0], ["Ge", "4b", 0.5, 0.5, 0.5]], "relaxed_in": "r²SCAN", "starting_structure": "a calculated one from the Materials Project", "slab": {"atoms": 24, "thickness_A": 10.7, "surface_cell": {"a": 4.37, "b": 7.58, "gamma": 90.0}}}, "ground_state": {"method": "r²SCAN", "program": "dft", "energy_above_hull_meV_per_atom": 63, "magnetic_order": "ferromagnetic"}, "notes_on_the_results": {"notes": ["Another cut of this face gives 1.26 J/m², as the mean of its two sides."]}, "run_times": {"this_property": ["The learned potential PET-OMat, first guess at the structure, which DFT may not use (4 atoms): 9 s on 4 vCPUs (Intel Xeon).", "The learned potential PET-OMat, screening and relaxations of candidate slabs, 3 runs (at most 96 atoms): from 35 s (1 face) to 2.0 min (8 faces) on 16 vCPUs (AMD EPYC), summing to 3.4 min.", "r²SCAN relaxation in a fixed cell (20 atoms, 54 k-points, spin-polarised, cell with vacuum, 4 steps): 75 s on 4 vCPUs (Intel Xeon 6975P-C).", "r²SCAN relaxation in a fixed cell, 4 runs (spin-polarised, cell with vacuum): from 24 s (12 atoms, 81 k-points, 5 steps) to 84 s (32 atoms, 45 k-points, 5 steps) on 16 vCPUs, summing to 3.6 min.", "r²SCAN single point, 6 runs (spin-polarised): from 80 s (4 atoms, 3,211 k-points) to 6.6 min (24 atoms, 104 k-points, cell with vacuum) on 4 vCPUs, summing to 17 min.", "r²SCAN single point, 4 runs (spin-polarised): from 23 s (12 atoms, 169 k-points, cell with vacuum) to 1.7 min (32 atoms, 91 k-points, cell with vacuum) on 16 vCPUs (AMD EPYC), summing to 3.8 min.", "Together these used 4.1 vCPU-hours.", "These runs were for 5 cuts of its faces together."]}}